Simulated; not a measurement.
{"material": "amorphous SiO₂/largely crystalline HfO₂ with an oxide layer of 50% Cs and 50% Tl", "family": "dipole layers between amorphous silica and largely crystalline hafnia", "design": {"dopant": "Tl", "codopant": "Cs", "share": 50}, "added_cations_1e14_per_cm2": {"Cs": 3.63, "Tl": 3.63}, "method": "Learned potentials made this structure. NEP89 quenched the two films, and PET-MAD relaxed them, and then, with every mass set to 25 u, melted the middle of the stack at 5000 K, held it at 3200 K for 4.5 ps, cooled it to 1400 K in 9 ps and then to 100 K, and relaxed it. r²SCAN at 500 eV (PAW, Γ point, dipole correction) then relaxed it for up to 12 steps, towards 0.12 eV/Å. Atoms tagged 0 stayed where the potentials put them, and those tagged 2 moved as one body. The undoped stacks' and crystalline oxides' values were calculated beforehand in the DFT code, with the same PAW files. A threshold shift is the vacuum step of a blank, which is the same stack with a layer of HfO₂, less this stack's.", "check_against_measurements": "This method missed its check: for six elements, differences between mean shifts were 0.32 V off, where 0.25 was allowed and predicting no change gives 0.44. That supports a large change's direction, and not its size. The other quantities are unchecked. No measured shift was compared for Cs. No measured shift was compared for Tl.", "limits": "There is no silicon channel, gate metal or fixed charge, and the layer was put at the interface by hand. The potentials have no explicit long-range electrostatics. PET-MAD's energies favour large dipoles more than r²SCAN's do, so it probably exaggerates differences between layers. The slab's free faces can set its gap. The melt's height is fixed by an assumed volume for each oxide, which the added thickness mostly repeats.", "note": "This is one small glass. Its step scatters from glass to glass by 0.6 to 1.2 V, depending on the layer, so only the mean of many is a prediction. A state's shares are as the DFT code divides it among the atoms, and another division would give other shares.", "zero_of_the_shifts": "The blank only adds HfO₂ to HfO₂, which should shift nothing, yet its vacuum step lies 0.26 ± 0.05 V from that of the stack with no layer, for an unknown cause. So the zero of these shifts is unsure by about that much, and those from the blank were mostly more negative than the measured ones.", "threshold_shift_of_all_cells_V": {"mean": -1.722, "standard_error": 0.103, "cells": 122, "mean_from_the_stack_with_no_layer": -1.457}, "r2SCAN": {"vacuum_step_hafnia_less_silica_eV": -1.045, "slab_gap_eV": 3.663, "highest_filled_state_shares": {"O": 0.73, "Si": 0.03, "Hf": 0.0, "Cs": 0.0, "Tl": 0.24}, "lowest_empty_state_shares": {"O": 0.37, "Si": 0.01, "Hf": 0.36, "Cs": 0.02, "Tl": 0.24}, "threshold_shift_V": -0.456, "largest_force_left_eV_per_angstrom": 0.093, "dopants": {"Cs": {"effective_coordination_number": 4.91, "oxygen_bond_angstrom": 3.035, "share_of_its_oxygens_on_Si": 0.68, "share_of_its_oxygens_on_Hf": 0.37}, "Tl": {"effective_coordination_number": 3.62, "oxygen_bond_angstrom": 2.639, "share_of_its_oxygens_on_Si": 0.69, "share_of_its_oxygens_on_Hf": 0.38}}, "Si_O_Si_bridges": 46, "oxygens_on_one_Si": 5, "O_O_bonds": 0}, "structure_from_the_learned_potentials": {"cell_angstrom": [10.5, 10.5, 30.0], "elements": "O Si O O O O Si O O O Si O O O Si O O Si O Si O Si O O O Si O Si Si O Si Si O O O O Si O O O O O Si O O O O O Si Si Si Si O O O O O O O O Si O O Si Si Si O O Si O Si O O Hf O Hf Hf Hf Hf O Hf O Hf Hf O O Hf O Hf O Hf O Hf O O Hf O O O Hf O Hf O O O O O O O O O O Hf O O O O O O O O O O O Hf Hf Hf O Hf O O Hf O O O O Hf O Hf O Hf O O O Cs O O Cs Tl O O Tl Cs Tl Tl Cs", "tags": "010100001001101001000101011101000010001111011110110101011011111010010011112211221221121212112222111112212221122121222111122212211112121112222121111111111111", "positions_angstrom": [[2.121, 7.28, 5.365], [6.911, 8.583, 10.001], [10.264, 1.556, 8.1], [5.073, 10.209, 13.445], [2.691, 8.242, 7.855], [8.355, 8.876, 6.92], [4.831, 10.38, 6.249], [0.05, 10.174, 6.139], [3.937, 3.658, 10.479], [6.27, 8.581, 8.488], [0.687, 0.964, 6.876], [8.06, 9.716, 10.069], [1.463, 2.595, 10.034], [10.127, 7.461, 5.736], [8.539, 0.34, 11.165], [0.096, 8.623, 8.152], [5.405, 4.219, 6.515], [4.433, 5.161, 10.15], [1.073, 3.748, 7.705], [0.381, 2.865, 8.859], [3.674, 9.359, 5.67], [0.59, 4.048, 12.303], [3.021, 3.514, 5.842], [7.501, 7.101, 10.42], [0.8, 4.905, 5.381], [3.849, 0.88, 13.723], [2.528, 0.078, 14.097], [8.752, 3.276, 10.746], [0.868, 6.426, 5.949], [4.468, 1.922, 14.793], [1.425, 3.586, 6.13], [3.498, 0.993, 8.472], [4.831, 1.484, 5.775], [4.603, 10.494, 7.841], [5.895, 8.921, 11.263], [6.742, 6.724, 6.758], [9.913, 8.779, 6.69], [4.023, 2.496, 8.073], [8.056, 1.828, 10.639], [3.153, 6.114, 10.552], [0.912, 7.017, 15.346], [9.689, 3.276, 12.09], [6.857, 8.356, 7.002], [5.453, 5.627, 11.319], [10.032, 0.238, 11.619], [9.598, 3.635, 9.438], [7.663, 4.452, 10.828], [1.055, 6.288, 7.568], [1.674, 6.429, 11.127], [7.051, 5.84, 11.339], [1.317, 7.613, 8.458], [7.787, 7.021, 14.073], [0.813, 2.128, 5.727], [7.373, 6.483, 15.538], [2.126, 0.716, 7.619], [0.416, 4.914, 13.717], [3.339, 1.053, 10.054], [6.137, 9.443, 6.006], [7.523, 0.139, 12.486], [1.172, 7.507, 10.054], [2.878, 2.463, 11.022], [1.954, 3.216, 12.34], [0.689, 5.168, 11.121], [5.452, 5.758, 7.128], [6.338, 9.559, 12.716], [3.242, 7.932, 6.337], [4.287, 6.706, 6.522], [6.978, 8.405, 13.71], [4.372, 2.923, 6.53], [5.309, 5.519, 8.735], [0.394, 6.547, 13.892], [7.366, 5.954, 12.924], [7.658, 2.276, 20.924], [9.653, 2.199, 20.628], [2.618, 3.385, 22.614], [4.368, 4.799, 23.1], [2.648, 0.552, 20.544], [9.475, 9.119, 20.3], [4.368, 10.046, 23.113], [6.122, 5.911, 22.819], [6.32, 4.142, 20.227], [9.616, 3.381, 22.618], [0.868, 4.796, 23.1], [4.152, 6.142, 18.274], [4.315, 5.675, 16.427], [2.617, 0.659, 22.817], [9.755, 5.485, 20.099], [4.366, 8.672, 24.585], [7.511, 7.058, 17.588], [7.864, 3.424, 24.572], [2.008, 8.159, 19.791], [4.493, 4.676, 20.97], [9.618, 2.13, 24.202], [2.617, 8.633, 22.63], [4.364, 3.427, 24.57], [0.869, 10.044, 23.113], [9.498, 0.519, 19.659], [9.465, 6.079, 18.114], [2.731, 9.898, 18.988], [2.706, 3.697, 20.446], [2.116, 7.056, 18.104], [7.87, 4.797, 23.103], [0.867, 6.231, 24.63], [7.977, 5.098, 20.965], [4.368, 0.988, 24.63], [6.115, 3.386, 22.616], [6.115, 8.634, 22.63], [4.029, 2.029, 20.54], [7.57, 9.912, 21.029], [0.868, 0.987, 24.631], [0.87, 3.425, 24.57], [1.366, 2.09, 20.332], [2.618, 7.378, 24.209], [6.051, 2.609, 19.047], [7.873, 6.23, 24.633], [9.618, 0.654, 22.822], [6.12, 0.659, 22.819], [0.989, 9.818, 21.022], [4.034, 7.56, 19.95], [6.022, 10.318, 18.98], [0.211, 7.275, 20.459], [9.619, 5.909, 22.815], [9.616, 8.63, 22.628], [4.368, 6.232, 24.629], [6.028, 1.133, 20.482], [7.866, 10.044, 23.115], [6.118, 2.135, 24.2], [0.955, 4.723, 20.964], [0.14, 7.451, 17.251], [5.727, 7.889, 17.984], [7.894, 7.878, 19.516], [2.619, 2.135, 24.199], [4.546, 10.076, 21.046], [2.616, 5.911, 22.814], [0.254, 8.879, 18.589], [8.876, 8.283, 16.769], [5.909, 8.623, 20.01], [7.868, 0.985, 24.635], [9.619, 7.377, 24.209], [0.868, 8.672, 24.585], [6.12, 7.38, 24.211], [6.217, 5.444, 18.673], [7.863, 8.671, 24.586], [9.613, 3.607, 19.32], [2.17, 3.549, 16.012], [3.784, 1.687, 12.265], [3.096, 4.487, 18.706], [3.908, 7.576, 14.356], [1.802, 9.894, 11.476], [9.405, 7.214, 13.767], [1.444, 7.049, 12.663], [5.974, 2.85, 12.927], [8.057, 1.088, 17.277], [5.962, 4.015, 16.208], [4.329, 10.246, 17.047], [10.214, 10.246, 14.38]]}, "structure_after_r2SCAN": {"cell_angstrom": [10.5, 10.5, 30.0], "elements": "O Si O O O O Si O O O Si O O O Si O O Si O Si O Si O O O Si O Si Si O Si Si O O O O Si O O O O O Si O O O O O Si Si Si Si O O O O O O O O Si O O Si Si Si O O Si O Si O O Hf O Hf Hf Hf Hf O Hf O Hf Hf O O Hf O Hf O Hf O Hf O O Hf O O O Hf O Hf O O O O O O O O O O Hf O O O O O O O O O O O Hf Hf Hf O Hf O O Hf O O O O Hf O Hf O Hf O O O Cs O O Cs Tl O O Tl Cs Tl Tl Cs", "tags": "010100001001101001000101011101000010001111011110110101011011111010010011112211221221121212112222111112212221122121222111122212211112121112222121111111111111", "positions_angstrom": [[2.121, 7.28, 5.365], [7.008, 8.562, 9.949], [10.264, 1.556, 8.1], [5.312, 10.269, 13.364], [2.691, 8.242, 7.855], [8.355, 8.876, 6.92], [4.831, 10.38, 6.249], [0.05, 10.174, 6.139], [3.926, 3.697, 10.485], [6.27, 8.581, 8.488], [0.687, 0.964, 6.876], [8.177, 9.675, 9.963], [1.489, 2.592, 10.004], [10.127, 7.461, 5.736], [8.702, 0.323, 11.012], [0.096, 8.623, 8.152], [5.405, 4.219, 6.515], [4.48, 5.17, 10.139], [1.073, 3.748, 7.705], [0.381, 2.865, 8.859], [3.674, 9.359, 5.67], [0.642, 4.001, 12.251], [3.021, 3.514, 5.842], [7.568, 7.055, 10.296], [0.8, 4.905, 5.381], [4.021, 0.872, 13.621], [2.731, 0.006, 13.939], [8.772, 3.271, 10.689], [0.868, 6.426, 5.949], [4.612, 1.9, 14.715], [1.425, 3.586, 6.13], [3.498, 0.993, 8.472], [4.831, 1.484, 5.775], [4.603, 10.494, 7.841], [6.055, 8.909, 11.244], [6.742, 6.724, 6.758], [9.913, 8.779, 6.69], [4.023, 2.496, 8.073], [8.157, 1.798, 10.512], [3.233, 6.177, 10.435], [1.281, 6.994, 15.141], [9.7, 3.298, 12.043], [6.857, 8.356, 7.002], [5.51, 5.646, 11.307], [10.218, 0.253, 11.388], [9.626, 3.692, 9.407], [7.641, 4.405, 10.759], [1.055, 6.288, 7.568], [1.758, 6.379, 11.033], [7.117, 5.833, 11.263], [1.317, 7.613, 8.458], [8.072, 7.067, 13.925], [0.813, 2.128, 5.727], [7.824, 6.503, 15.405], [2.126, 0.716, 7.619], [0.518, 4.901, 13.639], [3.348, 1.047, 10.053], [6.137, 9.443, 6.006], [7.758, 0.131, 12.379], [1.144, 7.46, 10.034], [2.918, 2.456, 11.007], [1.946, 3.07, 12.338], [0.838, 5.078, 11.047], [5.452, 5.758, 7.128], [6.563, 9.582, 12.655], [3.242, 7.932, 6.337], [4.287, 6.706, 6.522], [7.224, 8.444, 13.648], [4.372, 2.923, 6.53], [5.309, 5.519, 8.735], [0.61, 6.535, 13.768], [7.551, 6.006, 12.808], [8.35, 2.515, 20.562], [10.352, 2.398, 20.302], [3.326, 3.623, 22.262], [5.077, 5.037, 22.748], [3.34, 0.778, 20.193], [10.148, 9.35, 19.948], [5.076, 10.285, 22.761], [6.831, 6.149, 22.468], [7.004, 4.327, 19.907], [10.325, 3.62, 22.266], [1.576, 5.035, 22.748], [4.762, 6.366, 17.965], [4.882, 5.91, 16.117], [3.326, 0.897, 22.465], [10.444, 5.677, 19.815], [5.075, 8.911, 24.233], [8.119, 7.193, 17.374], [8.572, 3.662, 24.22], [2.678, 8.397, 19.454], [5.179, 4.912, 20.622], [10.327, 2.369, 23.85], [3.326, 8.871, 22.278], [5.073, 3.665, 24.219], [1.578, 10.283, 22.761], [10.186, 0.75, 19.301], [10.065, 6.24, 17.865], [3.415, 10.122, 18.64], [3.408, 3.907, 20.114], [2.769, 7.272, 17.779], [8.578, 5.035, 22.751], [1.576, 6.469, 24.279], [8.649, 5.31, 20.628], [5.077, 1.226, 24.278], [6.824, 3.625, 22.264], [6.824, 8.873, 22.278], [4.723, 2.246, 20.194], [8.27, 10.179, 20.689], [1.577, 1.225, 24.28], [1.579, 3.664, 24.218], [2.056, 2.308, 20.023], [3.327, 7.616, 23.857], [6.733, 2.811, 18.703], [8.582, 6.469, 24.281], [10.326, 0.892, 22.47], [6.829, 0.898, 22.467], [1.684, 10.045, 20.675], [4.661, 7.774, 19.662], [6.72, 10.503, 18.633], [0.872, 7.499, 20.077], [10.328, 6.147, 22.463], [10.325, 8.869, 22.276], [5.076, 6.47, 24.277], [6.732, 1.332, 20.112], [8.575, 10.283, 22.763], [6.827, 2.373, 23.848], [1.684, 4.967, 20.627], [0.718, 7.62, 17.024], [6.344, 8.043, 17.745], [8.53, 8.086, 19.259], [3.327, 2.374, 23.847], [5.244, 10.298, 20.698], [3.325, 6.15, 22.463], [0.9, 9.14, 18.25], [9.458, 8.401, 16.482], [6.562, 8.834, 19.715], [8.577, 1.224, 24.283], [10.328, 7.616, 23.857], [1.577, 8.911, 24.233], [6.828, 7.618, 23.859], [6.88, 5.588, 18.318], [8.572, 8.909, 24.234], [10.338, 3.816, 19.006], [2.588, 3.705, 15.85], [3.935, 1.746, 12.21], [3.759, 4.668, 18.362], [4.163, 7.512, 13.957], [1.953, 9.808, 11.372], [9.669, 7.271, 13.572], [1.636, 6.989, 12.546], [6.15, 2.83, 12.964], [8.696, 1.402, 16.982], [6.497, 4.234, 16.013], [4.983, 10.217, 16.665], [10.45, 10.318, 14.204]]}, "run_times": ["melt and quench of 2 cells with the learned potential PET-MAD, 64 runs (156 atoms): 1,880 to 4,487 s each on 4 vCPUs (AMD EPYC, Intel Xeon).", "r²SCAN relaxation, 124 runs (156 atoms): 123 to 1,184 s each on 16 vCPUs (AMD EPYC, Intel Xeon).", "HSE06 single point, 4 runs (156 atoms): 455 to 1,571 s each on 16 vCPUs (AMD EPYC, Intel Xeon)."]}